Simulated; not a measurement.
{"formula": "Ba2NF", "space_group": "R-3m", "property": "Seebeck coefficient against doping and temperature", "of": {"carriers": "electrons"}, "method": {"name": "Boltzmann equation at a constant relaxation time, on r²SCAN's bands with spin–orbit coupling", "program": "The DFT code and BoltzTraP2 26.3.1"}, "notes": ["BoltzTraP2 interpolated the bands from 175 k-points that symmetry leaves distinct, and misses further points near the edges by about 1 meV.", "Each mass is that of one parabolic band with as many electrons and the same conductivity or Seebeck coefficient. Those are of the electrons alone, and count the undoped crystal's own among them.", "The values without an axis are for grains of all orientations side by side.", "While one sign of carrier conducts, the coefficient depends on how the relaxation time changes with energy, and not on its length. The second set of values has scattering in proportion to the density of states, which in doped crystals missed measurements by more, nearly always falling short, and sometimes had the wrong sign.", "The highest power factor is sought among the dopings of 10¹⁷ to 10²¹ per cm³ that give the coefficient the carriers' own sign, and leave the Fermi level within 0.5 eV of the gap.", "Doping only moves the Fermi level in the static crystal's bands, which is crude at 10²¹ per cm³. Phonon drag and polarons are left out, and whether the crystal can be so doped or so heated isn't calculated.", "The remaining notes are on the crystal's structure and ground state.", "The gap in r²SCAN is typically 20 to 30% too narrow, by our tests."], "caution": "Some of these results are doubtful; see the notes after them.", "values": {"net_doping_per_cm3": [1e+18, 1e+19, 1e+20, 1e+21], "seebeck_coefficient_microvolt_per_K": {"300 K": [-527, -330, -149, -40], "600 K": [-617, -419, -227, -77], "900 K": [-635, -472, -277, -110]}, "seebeck_coefficient_with_scattering_by_density_of_states_microvolt_per_K": {"300 K": [-478, -283, -113, -24], "600 K": [-570, -372, -184, -51], "900 K": [-607, -424, -232, -77]}, "seebeck_coefficient_by_axis_microvolt_per_K": {"a": {"300 K": [-527, -330, -149, -40], "600 K": [-617, -419, -227, -78], "900 K": [-628, -472, -278, -111]}, "c": {"300 K": [-527, -330, -149, -39], "600 K": [-616, -419, -227, -76], "900 K": [-650, -471, -276, -107]}}, "conductivity_over_relaxation_time_1e18_per_ohm_m_s": {"300 K": [0.049, 0.49, 4.9, 47], "600 K": [0.049, 0.49, 4.8, 46], "900 K": [0.057, 0.48, 4.8, 46]}, "conductivity_over_relaxation_time_by_axis_1e18_per_ohm_m_s": {"a": {"300 K": [0.049, 0.49, 4.9, 46], "600 K": [0.048, 0.48, 4.8, 46], "900 K": [0.058, 0.48, 4.8, 46]}, "c": {"300 K": [0.05, 0.5, 5.0, 47], "600 K": [0.049, 0.49, 4.9, 46], "900 K": [0.057, 0.48, 4.8, 46]}}, "undoped_seebeck_coefficient_microvolt_per_K": {"900 K": -615}, "undoped_seebeck_coefficient_with_scattering_by_density_of_states_microvolt_per_K": {"900 K": -681}, "undoped_seebeck_coefficient_by_axis_microvolt_per_K": {"a": {"900 K": -572}, "c": {"900 K": -708}}, "undoped_conductivity_over_relaxation_time_1e18_per_ohm_m_s": {"900 K": 0.024}, "undoped_conductivity_over_relaxation_time_by_axis_1e18_per_ohm_m_s": {"a": {"900 K": 0.025}, "c": {"900 K": 0.023}}, "undoped_carriers_of_each_sign_per_cm3": {"900 K": 4.7e+17}, "fermi_level_above_the_conduction_band_bottom_eV": {"300 K": [-0.09, -0.03, 0.05, 0.27], "600 K": [-0.24, -0.12, 0.01, 0.26], "900 K": [-0.4, -0.23, -0.04, 0.25]}, "conductivity_mass_in_electron_masses": {"300 K": [0.57, 0.57, 0.57, 0.6], "600 K": [0.58, 0.58, 0.58, 0.61], "900 K": [0.59, 0.59, 0.59, 0.61]}, "seebeck_mass_in_electron_masses": {"300 K": [1.3, 1.3, 1.3, 1.3], "600 K": [1.3, 1.3, 1.3, 1.3], "900 K": [1.3, 1.3, 1.3, 1.3]}, "highest_power_factor_over_relaxation_time_1e10_W_per_m_K2_s": {"300 K": 11, "600 K": 31, "900 K": 56}, "doping_at_that_power_factor_per_cm3": {"300 K": 1e+20, "600 K": 4e+20, "900 K": 7e+20}, "seebeck_coefficient_at_that_power_factor_microvolt_per_K": {"300 K": -128, "600 K": -132, "900 K": -128}, "gap_of_these_bands_eV": 1.19}, "structure": {"cell": {"a": 3.995, "c": 19.917}, "sites": [["Ba", "6c", 0, 0, 0.2578], ["N", "3a", 0, 0, 0], ["F", "3b", 0, 0, 0.5]], "relaxed_in": "r²SCAN", "starting_structure": "a calculated one from the Materials Project"}, "ground_state": {"method": "r²SCAN", "program": "dft", "energy_above_hull_meV_per_atom": 0, "magnetic_order": "none"}, "notes_on_the_results": {"notes": ["The undoped crystal's own electrons and holes change the coefficient by 10 μV/K or more up to 10¹⁸ per cm³ at 900 K, and the second set's often at heavier doping and lower temperature too. Those values hang on the gap, and on giving electrons and holes the same relaxation time. r²SCAN usually makes a gap too narrow. HSE06 gives these bands a gap of 1.89 eV.", "The bands have a gap of 1.19 eV, against a gap of 1.20 eV without spin–orbit coupling.", "Within 0.3 eV of their bottom, the conduction bands have minima at the zone-boundary point k = (0, 0.5, 1) (3 valleys). Here k is in the reciprocal axes of the conventional cell. Valleys with a barrier of under 15 meV between them count as one.", "The undoped values hang on the gap, and the coefficient above all on the assumption that electrons and holes have the same relaxation time. At 300 and 600 K the gap is too wide for the sums to give them.", "The remaining notes are on the crystal's structure and ground state.", "Learned potentials relaxed some other structures of this formula and put them higher, and DFT didn't calculate them, so one may still be lower."], "on_the_method": {"known_error": "In our only tests with gaps over 1 eV in r²SCAN, on three oxides and TiCoSb, whose gaps reach 2.2 eV, it fell short of all 14 measured coefficients, typically by a third."}}, "run_times": {"this_property": ["r²SCAN+SOC single point with band energies, 2 runs (4 atoms, 108 k-points): 12 s (bands at 48 k-points) and 14 s (bands at 58 k-points) on 4 vCPUs (AMD EPYC).", "r²SCAN+SOC single point with band energies (4 atoms, 108 k-points, bands at 97 k-points): 7 s on 16 vCPUs (AMD EPYC).", "BoltzTraP2, band interpolation and Boltzmann transport (4 atoms, 4 bands, 175 irreducible k-points): 5 s on 4 vCPUs (AMD EPYC).", "BoltzTraP2, band interpolation and search for valleys (4 atoms, 4 bands, 175 irreducible k-points): 4 s on 4 vCPUs (AMD EPYC).", "Together these used 4.2 vCPU-minutes."]}}